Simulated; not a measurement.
{"formula": "SrY2S4", "space_group": "Cmcm", "property": "point defect", "of": {"defect": "Cl on S's site", "site": ["S", "4c", 0, 0.4491, 0.25]}, "method": {"name": "HSE06 supercell at one k-point, with the atoms held where r²SCAN+rVV10 left them after a search in PBEsol, and corrected for its size", "program": "VASP 6.6.1, with our DFT code for the band gap and the permittivities, and pydefect 0.10.1 for the correction"}, "notes": ["Only the nearest neighbours are listed, so longer bonds may be left out.", "A shallow level's depth isn't the hybrid's own, since the model takes its mass and permittivity from the study in r²SCAN.", "The remaining notes are on the crystal's structure and ground state.", "The gap in r²SCAN+rVV10 is typically 20 to 30% too narrow, by our tests."], "caution": "Some of these results are doubtful; see the notes after them.", "structure": {"cell": {"a": 3.956, "b": 12.995, "c": 13.351}, "sites": [["Sr", "4c", 0, 0.1124, 0.25], ["Y", "8f", 0, 0.3657, 0.0692], ["S", "4a", 0, 0, 0], ["S", "4c", 0, 0.4491, 0.25], ["S", "8f", 0, 0.2701, 0.615]], "relaxed_in": "r²SCAN+rVV10", "starting_structure": "a calculated one from the Alexandria database"}, "values": {"host_band_gap_eV": 2.24, "stable_charges": [1, 0], "transition_levels": [{"charges": "+1/0", "above_valence_band_eV": 2.22, "below_conduction_band_eV": 0.02, "kind": "shallow donor"}]}, "ground_state": {"method": "r²SCAN+rVV10", "program": "our DFT code", "energy_above_hull_meV_per_atom": 15, "magnetic_order": "none"}, "notes_on_the_results": {"notes": ["Charges from +1 to −1 were calculated, in a supercell of 70 atoms whose images lie 11.8 Å apart. There, at one mean-value k-point, away from Γ, VASP relaxed twelve defect structures with PBEsol, and then, with r²SCAN+rVV10, the best at each charge that the defect held. A relaxation stops, often at its first step in the second functional, once it is predicted to gain under 4 meV more in the first or 8 meV in the second, and that gain is counted. One that runs out of steps may have up to 50 meV left. The size correction (after Kumagai and Oba) uses a static permittivity of 14 to 34 by axis. Of three sites it is on the one that is lowest at a charge of +1, by 0.47 and 0.71 eV in PBEsol. Its other charges were started only there, and on another site its levels may differ.", "VASP then ran HSE06 on two of the defect's structures and on the perfect cell, with the atoms held. Those are the states that were stable in r²SCAN or might become so, and the hybrid hasn't tested any other charge. The valence-band top is the perfect cell's highest level, moved by r²SCAN's step from its k-point to the true top, and the gap of 2.2 eV is HSE06's by our DFT code.", "As the Fermi level rises through the gap, the defect's charge goes from +1 to 0. (+1/0) is shallow: no deeper state of its electron was found, and a hydrogen-like model with a calculated band mass of 0.54 free-electron masses binds it by roughly 0.02 eV. No negative state was found to be stable in the gap.", "Counting from the valence-band top, the study from r²SCAN+rVV10's energies, in the same gap, has (+1/0) shallow, about 0.02 eV from the conduction-band bottom by a hydrogen-like model.", "At a charge of +1, it has 2 Y at 2.81 Å and 2 Sr at 2.99 Å, where S had 2 Y at 2.65 Å and 2 Sr at 2.90 Å.", "In HSE06 some of the charge is in a band at a charge of 0, so that state is left out.", "At a charge of −1 the extra electrons spread widely from each of the search's usual starting structures that settled in PBEsol, whose conduction band lies too low. So four distorted starting structures were relaxed again at a k-point where that band lies 0.47 eV higher. None gave a settled structure with those electrons localised in the gap. A DX centre isn't ruled out.", "These further numbers aren't settled. A state at a charge of 0 isn't counted, since some of the charge is in a band. If it is counted, then by HSE06's own states, at +1 and 0, (+1/0) lies 0.19 eV inside the conduction band. The energy of so spread an electron depends on the cell. At its one k-point, the perfect crystal's lowest empty level lies 0.37 eV above the conduction-band bottom, and the electron gains up to 0.08 eV by exchange with itself.", "The remaining notes are on the crystal's structure and ground state.", "The crystal lies 15 meV per atom above another structure of this formula, one from the Materials Project in space group Pnma."], "on_the_method": {"known_error": "Twenty donors' levels were 0.13 eV from measured ones on average, but the eight deeper than 0.1 eV were 0.3 off and the worst 1.2."}}, "run_times": {"this_property": ["Our DFT code, r²SCAN single point, 2 runs (14 atoms): 8 s (24 k-points) and 19 s (180 k-points) on 4 vCPUs (AMD EPYC).", "Our DFT code, r²SCAN single point with band energies (14 atoms, 24 k-points, bands at 82 k-points): 12 s on 16 vCPUs (AMD EPYC).", "Our DFT code, r²SCAN single point with band energies, 3 runs (14 atoms): from 11 s (24 k-points, bands at 10 k-points) to 17 s (96 k-points, bands at 4 k-points) on 4 vCPUs (AMD EPYC), summing to 42 s.", "Our DFT code, HSE06 single point with band energies (14 atoms, 24 k-points, bands at 1 k-point): 65 s on 16 vCPUs (AMD EPYC).", "Our DFT code, r²SCAN DFPT Γ-point phonons, permittivity and Born charges with their ground state (14 atoms, 48 k-points, further k-points of its own for the field's response): 69 s on 16 vCPUs (AMD EPYC).", "Our DFT code, r²SCAN DFPT Γ-point phonons with their ground state (14 atoms, 192 k-points): 68 s on 16 vCPUs (AMD EPYC).", "pydefect, finite-size charge corrections, 12 runs: 2 to 4 s each on 4 vCPUs, summing to 31 s.", "Its runs, timed or not, include those on the perfect crystal, and the semilocal search for the defect's structures."]}}